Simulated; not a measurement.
{"formula": "RbKZnF4", "space_group": "I4mm", "property": "band gap", "method": {"name": "HSE06, without phonons or spin–orbit coupling, but for the values that name the coupling", "program": "dft"}, "notes": ["Coordinates of k are in the reciprocal axes of the conventional cell."], "values": {"band_gap_eV": 6.79, "gap_type": "indirect", "valence_top_at": "zone-boundary point k = (0.5, 0.5, 0.5)", "conduction_bottom_at": "Γ", "least_direct_gap_eV": 8.0, "least_direct_gap_at": "Γ", "band_gap_with_spin_orbit_eV": 6.78}, "structure": {"cell": {"a": 4.091, "c": 13.402}, "sites": [["Rb", "2a", 0, 0, 0], ["K", "2a", 0, 0, 0.2903], ["Zn", "2a", 0, 0, 0.648], ["F", "2a", 0, 0, 0.4968], ["F", "2a", 0, 0, 0.7975], ["F", "4b", 0, 0.5, 0.1508]], "relaxed_in": "r²SCAN", "starting_structure": "a calculated one from the Open Quantum Materials Database"}, "ground_state": {"method": "r²SCAN", "program": "dft", "energy_above_hull_meV_per_atom": 4, "band_gap_eV": 5.13, "magnetic_order": "none"}, "notes_on_the_results": {"notes": ["The gap with spin–orbit coupling is HSE06's, less the 0.01 eV that the coupling takes from the gap in r²SCAN on this structure."], "on_the_method": {"known_error": "In our tests on 19 halides to which it gave over 6 eV, HSE06 was 2 eV narrower than the measured gap on average."}}, "run_times": {"this_property": ["HSE06 single point with band energies (7 atoms, 75 k-points, bands at 4 k-points): 7 s on 16 vCPUs (AMD EPYC).", "r²SCAN+SOC single point with band energies (7 atoms, 100 k-points, with a search for the band edges over many further k-points): 7 s on 16 vCPUs (AMD EPYC).", "Together these used 3.7 vCPU-minutes.", "Of these, the runs added for a study of the band edges with spin–orbit coupling (methods run: r²SCAN+SOC) used 1.9 vCPU-minutes.", "A calculation may also rest on runs that weren't added for it."]}}